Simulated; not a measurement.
{"formula": "TaVO4", "space_group": "I4_1md", "property": "phonon spectrum", "method": {"name": "harmonic phonons by finite displacements in r²SCAN+U", "program": "The DFT code for the forces and phonopy 4.13 for the interpolation, with our own scripts for the force constants and sums", "known_error": "In our tests of r²SCAN on magnetic insulators, mostly with a U, the highest optical frequency at Γ, without any longitudinal shift, was typically 1% from the measured one and at worst 35% (17 crystals), and the entropy, which lacks the spins' part, up to 22% too low (4)."}, "notes": ["The force constants are from frozen waves at 4 distinct wavevectors, on a superlattice that is at least 11 Å across.", "The LO–TO splitting is from Born charges and ε∞ found by perturbation theory with PBEsol+U, on the crystal as relaxed in PBEsol+U, with a U of 2.4 eV on V, so the longitudinal modes and the highest frequency are less sure than the rest.", "The sums over the modes are given whether or not the crystal survives to each temperature, and leave out anharmonicity, thermal expansion and the spins' part.", "An instability between the calculated wavevectors could be missed, as could a weak one to a uniform strain.", "The Debye temperature is that of a Debye spectrum with the same mean frequency, and can lie far from the usual one, which rests on the sound waves.", "The dispersion's lines are in the reciprocal axes of the conventional cell, and run from Γ up to the wave that doubles the primitive cell. A point with * is interpolated, which is least sure for the lowest branches, and can make a real mode imaginary. At ζ = 0 the longitudinal modes have their shift for that direction.", "Wavevectors q are in the reciprocal axes of the conventional cell.", "The values leave out spin–orbit coupling.", "The remaining notes are on the crystal's structure and ground state.", "In our tests on oxides, the gap in r²SCAN with a U missed measured ones by 0.5 eV on average, and was about as often too wide as too narrow.", "r²SCAN+U can choose the wrong magnetic order, or give one to a crystal that really has none."], "structure": {"cell": {"a": 6.614, "c": 6.091}, "sites": [["Ta", "4a", 0, 0, 0], ["V", "4a", 0, 0, 0.4883], ["O", "8b", 0, 0.2991, 0.4809], ["O", "8b", 0, 0.3022, 0.9947]], "relaxed_in": "r²SCAN+U (U = 1 eV on V)", "starting_structure": "a calculated one from the Materials Project"}, "values": {"has_imaginary_modes": false, "highest_frequency_cm-1": 853, "optical_frequencies_at_gamma_cm-1": [110, 110, 143, 144, 176, 176, 222, 222, 280, 280, 280, 291, 309, 323, 323, 332, 358, 358, 379, 425, 444, 463, 483, 483, 504, 504, 530, 595, 595, 628, 655, 756, 853], "frequencies_at_zone_boundary_cm-1": {"q = (0, 0, 1)": [49, 49, 115, 115, 140, 140, 209, 209, 249, 249, 284, 284, 285, 285, 326, 326, 328, 328, 330, 330, 375, 375, 411, 411, 448, 448, 501, 501, 540, 540, 602, 602, 685, 685, 823, 823], "q = (1/2, 0, 1/2)": [52, 88, 132, 135, 160, 176, 177, 214, 230, 242, 248, 256, 261, 282, 299, 311, 317, 334, 336, 379, 392, 412, 412, 444, 463, 467, 482, 510, 518, 573, 611, 615, 678, 700, 795, 822], "q = (1/2, 1/2, 0)": [82, 82, 125, 125, 151, 151, 181, 181, 238, 238, 258, 258, 279, 279, 311, 311, 354, 354, 358, 358, 390, 390, 428, 428, 451, 451, 524, 524, 567, 567, 584, 584, 696, 696, 821, 821]}, "dispersion_cm-1": {"(ζ, 0, 0)": {"ζ = 0": [0, 0, 0, 110, 128, 143, 144, 176, 207, 222, 250, 280, 280, 291, 304, 309, 323, 332, 356, 358, 372, 379, 425, 444, 463, 483, 487, 504, 530, 570, 595, 628, 655, 751, 756, 853], "ζ = 1/2*": [35, 65, 99, 126, 132, 153, 191, 203, 208, 246, 249, 279, 281, 292, 306, 320, 320, 347, 353, 364, 376, 399, 399, 428, 448, 469, 497, 499, 542, 568, 603, 607, 671, 717, 798, 844], "ζ = 1": [49, 49, 115, 115, 140, 140, 209, 209, 249, 249, 284, 284, 285, 285, 326, 326, 328, 328, 330, 330, 375, 375, 411, 411, 448, 448, 501, 501, 540, 540, 602, 602, 685, 685, 823, 823]}, "(ζ, ζ, 0)": {"ζ = 0": [0, 0, 0, 110, 128, 143, 144, 176, 207, 222, 250, 280, 280, 291, 304, 309, 323, 332, 356, 358, 372, 379, 425, 444, 463, 483, 487, 504, 530, 570, 595, 628, 655, 751, 756, 853], "ζ = 1/4*": [57, 89, 110, 113, 129, 135, 166, 183, 196, 229, 258, 274, 289, 289, 301, 303, 333, 351, 361, 361, 376, 395, 413, 440, 455, 469, 498, 515, 542, 579, 579, 617, 670, 731, 776, 850], "ζ = 1/2": [82, 82, 125, 125, 151, 151, 181, 181, 238, 238, 258, 258, 279, 279, 311, 311, 354, 354, 358, 358, 390, 390, 428, 428, 451, 451, 524, 524, 567, 567, 584, 584, 696, 696, 821, 821]}, "(0, 0, ζ)": {"ζ = 0": [0, 0, 0, 110, 110, 143, 144, 176, 176, 222, 222, 280, 280, 280, 291, 323, 323, 332, 341, 358, 358, 425, 444, 461, 483, 483, 504, 504, 530, 595, 595, 610, 642, 655, 768, 853], "ζ = 1/2*": [50, 50, 122, 122, 165, 179, 190, 190, 199, 251, 251, 268, 268, 286, 302, 305, 311, 324, 324, 398, 400, 400, 441, 441, 445, 468, 474, 474, 514, 586, 612, 612, 659, 679, 792, 832], "ζ = 1": [49, 49, 115, 115, 140, 140, 209, 209, 249, 249, 284, 284, 285, 285, 326, 326, 328, 328, 330, 330, 375, 375, 411, 411, 448, 448, 501, 501, 540, 540, 602, 602, 685, 685, 823, 823]}}, "density_of_states": {"bin_width_cm-1": 50, "percent_of_modes": [1, 5, 7, 7, 9, 10, 12, 7, 8, 8, 5, 5, 3, 4, 2, 2, 4, 0]}, "mean_frequency_cm-1": 375, "mean_frequency_by_element_cm-1": {"Ta": 163, "V": 290, "O": 449}, "debye_temperature_of_the_mean_frequency_K": 719, "widest_gap_cm-1": 14, "branch_groups": [{"branches": 32, "range_cm-1": [0, 628], "kinetic_energy_percent": {"O": 63, "Ta": 19, "V": 18}}, {"branches": 4, "range_cm-1": [642, 853], "kinetic_energy_percent": {"O": 96}}], "zero_point_energy_meV_per_atom": 69.7, "vibrational_free_energy_meV_per_atom": {"50 K": 70, "100 K": 68, "200 K": 61, "298 K": 46, "600 K": -35, "1000 K": -198}, "vibrational_entropy_J_per_K_mol_atoms": {"50 K": 1.0, "100 K": 3.9, "200 K": 11.2, "298 K": 17.9, "600 K": 32.7, "1000 K": 44.8}, "isochoric_heat_capacity_J_per_K_mol_atoms": {"50 K": 2.2, "100 K": 6.8, "200 K": 14.6, "298 K": 18.7, "600 K": 23.0, "1000 K": 24.2}, "isochoric_specific_heat_at_298_K_J_per_g_K": 0.38, "mean_on_site_force_constant_N_per_m": {"Ta": 419, "V": 291, "O": 221}, "rms_displacement_along_one_axis_at_298_K_Å": {"Ta": 0.063, "V": 0.063, "O": 0.075}, "rms_displacement_along_one_axis_at_0_K_Å": {"Ta": 0.028, "V": 0.037, "O": 0.054}, "rms_displacement_by_axis_at_298_K_Å": {"Ta": {"c": 0.056, "perpendicular to c": 0.067}, "V": {"c": 0.055, "perpendicular to c": 0.066}, "O": {"c": 0.069, "perpendicular to c": 0.078}}}, "ground_state": {"method": "r²SCAN+U", "program": "dft", "energy_above_hull_meV_per_atom": 0, "magnetic_order": "ferromagnetic"}, "notes_on_the_results": {"notes": ["The optical frequencies at Γ are without the shift of the longitudinal modes, which takes none above the highest.", "The zone's boundary is listed only where a wave doubles the cell. The softest mode there has 88% of its kinetic energy on Ta, and moves the atoms mostly perpendicular to c. Ta moves furthest.", "The forces are those of its calculated ferromagnetic order at 0 K."]}, "run_times": {"this_property": ["r²SCAN+U single point (12 atoms, 6×6×6 k-mesh, spin-polarised): 20 s on 4 vCPUs (AMD EPYC).", "r²SCAN+U single point, 49 runs (spin-polarised): from 18 s (12 atoms, 6×6×6 k-mesh) to 1.7 min (24 atoms, 108 k-points) on 16 vCPUs, summing to 38 min.", "PBEsol+U single point, 5 runs (12 atoms, spin-polarised): from 6 s (4×4×4 k-mesh) to 14 s (7×7×7 k-mesh) on 4 vCPUs (AMD EPYC), summing to 49 s.", "PBEsol+U search for the lowest filling of the orbitals, 2 runs (12 atoms, 3×3×3 k-mesh, spin-polarised, light settings): 4 to 20 s each on 4 vCPUs (AMD EPYC).", "PBEsol+U relaxation (12 atoms, 4×4×4 k-mesh, spin-polarised, 6 steps): 14 s on 4 vCPUs (AMD EPYC).", "PBEsol+U single point with band energies, 3 runs (12 atoms, 7×7×7 k-mesh, spin-polarised): from 17 s (bands at 44 k-points) to 21 s (bands at 59 k-points) on 4 vCPUs (AMD EPYC), summing to 59 s.", "PBEsol+U DFPT permittivity and Born charges with their ground state (12 atoms, 192 k-points, 384-point k-mesh for the field's response in a reduced basis, 640-point k-mesh for the sum of the electric susceptibility, spin-polarised): 2.3 min on 16 vCPUs (AMD EPYC).", "phonopy, phonon spectrum and thermal properties from given force constants (12 atoms): 4 s on 4 vCPUs (AMD EPYC).", "phonopy, phonon density of states from given force constants (12 atoms): 3 s on 4 vCPUs (AMD EPYC).", "phonopy, phonon dispersion from given force constants (12 atoms): 2 s on 4 vCPUs (AMD EPYC).", "Together these used 11 vCPU-hours."]}}